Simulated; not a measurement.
{"formula": "C13H14O3S", "space_group": "P-1", "property": "refractive index and optical absorption", "method": {"name": "r²SCAN+rVV10 by independent particles, moved to HSE06's gap, without excitons, local fields, phonons or spin–orbit coupling", "program": "dft", "known_error": "In our tests on three crystals of molecules or rare-gas atoms the refractive index was 6 to 9% too high, partly because their relaxed cells are denser than the measured ones."}, "notes": ["Local fields, which are strong in a molecule or a molecular ion, would lower the index most along its bonds, and can halve the birefringence, though they hardly changed a carbonate's.", "The onsets rest on HSE06's gap, which is too narrow in such crystals, and leave out excitons, which lower a real edge and so take back much of that error, or reverse it. In our two tests, that gap lay 0.3 and 0.4 eV above the measured edge of absorption.", "Coordinates of k are in the reciprocal axes of the conventional cell.", "The remaining notes are on the crystal's structure and ground state.", "In a crystal of molecules, the gap in r²SCAN+rVV10 was typically 35 to 45% narrower than by G₀W₀ in our tests."], "structure": {"cell": {"a": 5.014, "b": 7.822, "c": 14.866, "alpha": 95.84, "beta": 92.88, "gamma": 89.74}, "sites": [["C", "2i", 0.0313, 0.0707, 0.1565], ["C", "2i", 0.0398, 0.8821, 0.7574], ["C", "2i", 0.1191, 0.3041, 0.0573], ["C", "2i", 0.1749, 0.5591, 0.6925], ["C", "2i", 0.2236, 0.1477, 0.1001], ["C", "2i", 0.2419, 0.8284, 0.4065], ["C", "2i", 0.2466, 0.9985, 0.7393], ["C", "2i", 0.2842, 0.1106, 0.8182], ["C", "2i", 0.3469, 0.6847, 0.4611], ["C", "2i", 0.3778, 0.7418, 0.2468], ["C", "2i", 0.4019, 0.0169, 0.6657], ["C", "2i", 0.4087, 0.8526, 0.3274], ["C", "2i", 0.4703, 0.242, 0.8277], ["H", "2i", 0.0357, 0.8009, 0.3821], ["H", "2i", 0.131, 0.4511, 0.6417], ["H", "2i", 0.1942, 0.5794, 0.9804], ["H", "2i", 0.1895, 0.5143, 0.7595], ["H", "2i", 0.2172, 0.6668, 0.5163], ["H", "2i", 0.2355, 0.9496, 0.4503], ["H", "2i", 0.2298, 0.6401, 0.2424], ["H", "2i", 0.2799, 0.0539, 0.0446], ["H", "2i", 0.3634, 0.6173, 0.6786], ["H", "2i", 0.3567, 0.563, 0.4182], ["H", "2i", 0.4062, 0.187, 0.1396], ["H", "2i", 0.3758, 0.9299, 0.6043], ["H", "2i", 0.4515, 0.2868, 0.5098], ["H", "2i", 0.496, 0.3278, 0.8895], ["O", "2i", 0.114, 0.0684, 0.8822], ["O", "2i", 0.142, 0.6845, 0.9499], ["O", "2i", 0.2719, 0.4088, 0.0315], ["S", "2i", 0.0952, 0.287, 0.316]], "relaxed_in": "r²SCAN+rVV10", "starting_structure": "a measured one from the Crystallography Open Database"}, "values": {"refractive_index_at_long_wavelengths": 1.75, "electronic_permittivity": 3.08, "refractive_index_at_589_nm": 1.8, "refractive_index_at_589_nm_by_polarisation": {"at 47° from a": 1.6, "at 44° from c": 1.82, "at 43° from a": 1.95}, "birefringence_at_long_wavelengths": 0.298, "birefringence_at_589_nm": 0.347, "abbe_number": 23, "onset_of_direct_absorption_at_1_per_μm_eV": 4.45, "onset_above_band_gap_eV": 0.04, "onset_of_direct_absorption_at_10_per_μm_eV": 4.5, "direct_absorption_at_589_nm_per_μm": 0, "efficiency_of_an_ideal_solar_cell_0.5_μm_thick_by_direct_absorption_percent": 0.0}, "ground_state": {"method": "r²SCAN+rVV10", "program": "dft", "energy_above_hull_meV_per_atom": 157, "magnetic_order": "none"}, "notes_on_the_results": {"notes": ["Every transition is moved up by 0.82 eV, which makes the least direct gap 4.45 eV, as in HSE06. The band gap in HSE06 is 4.41 eV, and without phonons nothing is absorbed between the two.", "The transition across r²SCAN+rVV10's least direct gap, at the zone-boundary point k = (0.5, 0, 0), is weak: its Kane energy 2|p|²/m is 0.60 eV, as a mean over polarisations. Several states lie at each end, and the Kane energy is summed over those at one end. The first transition at that point whose mean Kane energy is 1 eV or more lies 0.46 eV higher. But absorption is strong just above that gap, so the transition across the least direct gap doesn't describe the edge.", "Some polarisation reaches 1 per μm at 4.45 eV, and at 4.89 eV all of them do, a spread of 0.45 eV. The first polarisation lies at 26° from c and the last at 42° from b, 89° apart.", "Up to 11 eV, the mean ε₂, smoothed by 0.1 eV, has 5 peaks, of which the lowest in energy and the most prominent are 3.0 at 4.7 eV, 3.3 at 5.0 eV, 2.4 at 6.2 eV and 1.9 at 8.0 eV.", "The remaining notes are on the crystal's structure and ground state.", "Its volume ends 6% smaller than in the measured structure from which it began. The calculation leaves out thermal and zero-point expansion."]}, "run_times": {"this_property": ["HSE06 single point with band energies (62 atoms, 12 k-points, bands at 8 k-points): 25 s on 16 vCPUs (AMD EPYC).", "r²SCAN+rVV10 single point with independent-particle optics (62 atoms, 30 k-points, 234 bands, k·p interpolation between the k-points): 47 s on 16 vCPUs (Intel Xeon).", "r²SCAN+rVV10 single point with independent-particle optics (62 atoms, 30 k-points, 1 k-point for the optics, 92 empty bands): 20 s on 16 vCPUs (AMD EPYC).", "Together these used 25 vCPU-minutes."]}}